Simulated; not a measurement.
{"formula": "HfZrO4", "space_group": "I4_1md", "property": "Seebeck coefficient against doping and temperature", "of": {"carriers": "electrons"}, "method": {"name": "Boltzmann equation at a constant relaxation time, on HSE06's bands with spin–orbit coupling, as our own script fitted them to its levels and r²SCAN's", "program": "The DFT code and BoltzTraP2 26.3.1", "known_error": "In our only tests with gaps over 1 eV in r²SCAN, on three oxides and TiCoSb, whose gaps reach 2.2 eV, it fell short of all 14 measured coefficients, typically by a third."}, "notes": ["BoltzTraP2 interpolated the bands from 236 k-points that symmetry leaves distinct, and misses further points near the edges by about 3 meV.", "Each mass is that of one parabolic band with as many electrons and the same conductivity or Seebeck coefficient.", "The values without an axis are for grains of all orientations side by side.", "While one sign of carrier conducts, the coefficient depends on how the relaxation time changes with energy, and not on its length. The second set of values has scattering in proportion to the density of states, which in doped crystals missed measurements by more, nearly always falling short, and sometimes had the wrong sign.", "Doping only moves the Fermi level in the static crystal's bands, which is crude at 10²¹ per cm³. Phonon drag and polarons are left out, and whether the crystal can be so doped or so heated isn't calculated.", "The remaining notes are on the crystal's structure and ground state.", "The gap in r²SCAN is typically 20 to 30% too narrow, by our tests."], "caution": "Some of these results are doubtful; see the notes after them.", "values": {"net_doping_per_cm3": [1e+18, 1e+19, 1e+20, 1e+21], "seebeck_coefficient_microvolt_per_K": {"300 K": [-685, -488, -296, -130], "600 K": [-784, -586, -388, -199], "900 K": [-828, -630, -432, -237]}, "seebeck_coefficient_with_scattering_by_density_of_states_microvolt_per_K": {"300 K": [-569, -373, -196, -75], "600 K": [-704, -506, -312, -141], "900 K": [-770, -572, -375, -189]}, "seebeck_coefficient_by_axis_microvolt_per_K": {"a": {"300 K": [-685, -488, -296, -129], "600 K": [-781, -583, -386, -196], "900 K": [-823, -624, -426, -230]}, "c": {"300 K": [-685, -487, -296, -132], "600 K": [-788, -589, -392, -203], "900 K": [-836, -638, -440, -245]}}, "conductivity_over_relaxation_time_1e18_per_ohm_m_s": {"300 K": [0.028, 0.28, 2.7, 26], "600 K": [0.024, 0.24, 2.4, 23], "900 K": [0.021, 0.21, 2.1, 20]}, "conductivity_over_relaxation_time_by_axis_1e18_per_ohm_m_s": {"a": {"300 K": [0.024, 0.24, 2.4, 23], "600 K": [0.021, 0.21, 2.1, 20], "900 K": [0.018, 0.18, 1.8, 17]}, "c": {"300 K": [0.034, 0.34, 3.3, 32], "600 K": [0.03, 0.3, 3.0, 29], "900 K": [0.027, 0.27, 2.7, 26]}}, "fermi_level_above_the_conduction_band_bottom_eV": {"300 K": [-0.12, -0.06, 0.0, 0.09], "600 K": [-0.33, -0.21, -0.08, 0.05], "900 K": [-0.55, -0.37, -0.19, 0.0]}, "conductivity_mass_in_electron_masses": {"300 K": [1.0, 1.0, 1.0, 1.1], "600 K": [1.2, 1.2, 1.2, 1.2], "900 K": [1.3, 1.3, 1.3, 1.4]}, "seebeck_mass_in_electron_masses": {"300 K": [4.4, 4.4, 4.6, 5.0], "600 K": [4.7, 4.7, 4.8, 4.8], "900 K": [4.5, 4.5, 4.5, 4.4]}, "highest_power_factor_over_relaxation_time_1e10_W_per_m_K2_s": {"300 K": 45, "600 K": 91, "900 K": 110}, "doping_at_that_power_factor_per_cm3": {"300 K": 9e+20, "600 K": 1e+21, "900 K": 1e+21}, "seebeck_coefficient_at_that_power_factor_microvolt_per_K": {"300 K": -135, "600 K": -199, "900 K": -237}, "gap_of_these_bands_eV": 5.44}, "structure": {"cell": {"a": 6.863, "c": 6.478}, "sites": [["Hf", "4a", 0, 0, 0], ["Zr", "4a", 0, 0, 0.5], ["O", "8b", 0, 0.1942, 0.7518], ["O", "8b", 0, 0.195, 0.2479]], "relaxed_in": "r²SCAN", "starting_structure": "a calculated one from the Alexandria database"}, "ground_state": {"method": "r²SCAN", "program": "dft", "energy_above_hull_meV_per_atom": 52, "magnetic_order": "none"}, "notes_on_the_results": {"notes": ["The bands are r²SCAN's, corrected by a fit to HSE06's own levels at 48 k-points. Near the edges the fit misses a point that is left out of it by about 9 meV, on average.", "The bands have a gap of 5.44 eV, against a gap of 4.35 eV in r²SCAN with spin–orbit coupling.", "Within 0.3 eV of their bottom, the conduction bands have minima at Γ (one valley, shared by 2 bands), at the zone-boundary point k = (0.5, 0.5, 0) (2 valleys, 0.01 eV higher), at the zone-boundary point k = (0.5, 0.5, 0) (2 valleys, 0.04 eV higher), at the zone-boundary point k = (1, 0, 0) (one valley, shared by 2 bands, 0.07 eV higher) and further off at other points. Here k is in the reciprocal axes of the conventional cell. Valleys with a barrier of under 15 meV between them count as one.", "The highest power factor is sought among the dopings of 10¹⁷ to 10²¹ per cm³ that give the coefficient the carriers' own sign, and leave the Fermi level within 0.5 eV of the gap. At 600 and 900 K it is still rising at one of those limits.", "The remaining notes are on the crystal's structure and ground state.", "Another structure of this formula, one from the Materials Project in space group I4_1md too but with its atoms arranged differently, lies 14 meV per atom below the crystal."]}, "run_times": {"this_property": ["r²SCAN+SOC single point with band energies, 6 runs (12 atoms, 4×4×4 k-mesh): from 12 s (bands at 11 k-points) to 37 s (bands at 108 k-points) on 16 vCPUs (AMD EPYC), summing to 2.0 min.", "r²SCAN+SOC single point with band energies (12 atoms, 4×4×4 k-mesh, bands at 6 k-points): 21 s on 4 vCPUs (AMD EPYC).", "Gaussian-process model of a hybrid's correction to the bands, 4 runs: 2 to 3 s each on 4 vCPUs (Intel Xeon), summing to 10 s.", "HSE06+SOC single point with band energies, 3 runs (12 atoms, 3×3×3 k-mesh, light settings): from 84 s (bands at 12 k-points) to 2.3 min (bands at 18 k-points) on 16 vCPUs (AMD EPYC), summing to 5.4 min.", "BoltzTraP2, band interpolation and Boltzmann transport (12 atoms, 28 bands, 236 irreducible k-points): 10 s on 4 vCPUs (Intel Xeon).", "BoltzTraP2, band interpolation and search for valleys (12 atoms, 28 bands, 236 irreducible k-points): 3 s on 4 vCPUs (Intel Xeon).", "Together these used 2.0 vCPU-hours."]}}